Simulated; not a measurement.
{"formula": "Fe2RhO", "space_group": "P3m1", "property": "magnetic moments under pressure", "method": {"name": "r²SCAN, from cells of slightly less and more volume with the shape and atoms relaxed, at 0 K", "program": "dft", "known_error": "In our tests of r²SCAN on three strongly magnetic metals, the net moment's fall with pressure was within 12% of the measured one in two of them, but three times too small in YFe₂, and in 29 crystals whose d ln m/d ln V was 1 or more, another meta-GGA found no magnetic order in half, and typically differed by a factor of two in the rest."}, "notes": ["The remaining notes are on the crystal's structure and ground state.", "r²SCAN can give a metal moments that are too large, or that the real one lacks, and can choose the wrong order."], "caution": "Some of these results are doubtful; see the notes after them.", "values": {"log_moment_slope_with_log_volume": null, "hydrostatic_bulk_modulus_GPa": 144}, "structure": {"cell": {"a": 2.822, "c": 7.063}, "sites": [["Fe", "1a", 0, 0, 0], ["Fe", "1b", "1/3", "2/3", 0.426], ["Rh", "1c", "2/3", "1/3", 0.7146], ["O", "1a", 0, 0, 0.2635]], "relaxed_in": "r²SCAN", "starting_structure": "a calculated one from the Open Quantum Materials Database"}, "ground_state": {"method": "r²SCAN", "program": "dft", "energy_above_hull_meV_per_atom": 229, "magnetic_order": "antiferromagnetic"}, "notes_on_the_results": {"notes": ["With 2% less and more volume (steps of 0.02 in ln V), and the shape and atoms relaxed, in the same magnetic order, the pressure changes by +2.73 and −3.01 GPa, which is a bulk modulus of 144 GPa. Each 1% of volume changes a by 0.54% and c by −0.08%.", "The integral of the spin density's size, which is 2.06 μB per atom, changes by −1.66% when squeezed and by +0.80% when stretched. Those make no single slope, as where the spin state changes. The squeezed side alone gives a d ln m/d ln V of 0.83 and the stretched side 0.40, and neither counts as a result.", "The remaining notes are on the crystal's structure and ground state.", "The ground state leaves out spin–orbit coupling, which is strong on Rh, and can change or remove the moments, and with them the order and any gap."]}, "run_times": {"this_property": ["r²SCAN relaxation in a fixed cell, 7 runs (8 atoms, 972 k-points, spin-polarised): from 10 s (3 steps) to 46 s (4 steps) on 16 vCPUs, summing to 2.8 min."]}}